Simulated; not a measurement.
{"formula": "Li2NiAlO4", "space_group": "P2/m", "property": "Bader charges", "method": {"name": "r²SCAN+U (U = 2.4 eV on Ni), with Bader's analysis of the density", "program": "our DFT code", "known_error": "In our tests on over 100 crystals, our DFT code's and VASP's mean charges of an element differed by 0.01 e in the median, and by about 0.3 e at most, in perchlorates, where our DFT code's match a calculation with all the electrons."}, "notes": ["Sites are numbered by element in the order of the structure's list, and are given only where an element's atoms differ by 0.05 e or more.", "A Bader charge is not an oxidation state: in a salt it's usually smaller, and in an alloy it also counts how the atoms share the space.", "Our own script averages the atoms' charges, and gives any maximum of the density on a bond between two like atoms of a non-metal or metalloid to those atoms.", "The remaining notes are on the crystal's structure and ground state.", "In our tests on oxides, the gap in r²SCAN with a U missed measured ones by 0.5 eV on average, and was about as often too wide as too narrow.", "r²SCAN+U can choose the wrong magnetic order, or give one to a crystal that really has none."], "structure": {"cell": {"a": 4.994, "b": 2.778, "c": 5.07, "beta": 111.2}, "sites": [["Li", "1a", 0, 0, 0], ["Li", "1e", 0.5, 0.5, 0], ["Ni", "1f", 0, 0.5, 0.5], ["Al", "1g", 0.5, 0, 0.5], ["O", "2m", 0.2426, 0, 0.7103], ["O", "2n", 0.2767, 0.5, 0.2712]], "relaxed_in": "r²SCAN+U (U = 2.4 eV on Ni)", "starting_structure": "a calculated one from the Alexandria database"}, "values": {"mean_charges_e": {"Li": 0.9, "Ni": 1.42, "Al": 2.58, "O": -1.45}, "charges_of_unlike_sites_e": {"O1": -1.29, "O2": -1.61}, "mean_basin_volumes_Å3": {"Li": 2.9, "Ni": 7.4, "Al": 3.1, "O": 12.3}}, "ground_state": {"method": "r²SCAN+U", "program": "our DFT code", "energy_above_hull_meV_per_atom": 13, "magnetic_order": "ferromagnetic"}, "run_times": {"this_property": ["Our DFT code, r²SCAN+U single point with Bader charges (8 atoms, 588 k-points, spin-polarised): 1.9 min on 4 vCPUs (Intel Xeon)."]}}